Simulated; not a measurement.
{"formula": "Hf5Mn4Cu", "space_group": "P4/mmm", "property": "magnetocrystalline anisotropy and orbital moments", "method": {"name": "r²SCAN with spin–orbit coupling, in the projected form, by second variation, summed by tetrahedra", "program": "dft", "known_error": "On 20 ferromagnetic metals in our tests, given their measured structures and orders, it had the measured easy direction for 16 and the anisotropy constant within a factor of two for 10, but another order can reverse its sign. r²SCAN has no unique form for spins that can tilt. On 60 random magnets with small cells, in the DFT code but with smearing, older PAW data and coarser k-meshes, the spin–orbit part in its multicollinear form, which we trust less, differed from the projected form's by a median of 21%, and had the other sign for 6. In the projected form, second variation came within 10% of self-consistent runs for 56 of the 58 of those that had both."}, "notes": ["With so heavy an element, second variation can be a third off a self-consistent result.", "The anisotropy is for 0 K, and includes the dipolar energy. We haven't tested the orbital moments against measurements.", "The remaining notes are on the crystal's structure and ground state.", "r²SCAN can give a metal moments that are too large, or that the real one lacks, and can choose the wrong order.", "r²SCAN's large moments on Mn made several metals' volumes over 5% too large in our tests."], "caution": "The crystal's structure or ground state is in some doubt; see the notes after the results.", "values": {"anisotropy_constant_MJ_per_m3": 11.9, "anisotropy_energy_meV_per_magnetic_atom": 6.3, "easy_axis": "c", "direction_is_clear_of_the_k_point_error": true, "orbital_moments_μB": {"spins along c": {"Hf1": -0.109, "Hf2": -0.049, "Hf3": -0.01, "Mn1": -0.09, "Mn2": -0.007}, "spins along a": {"Hf1": -0.053, "Hf2": -0.033, "Hf3": -0.01, "Mn1": -0.039, "Mn2": 0.004}}}, "structure": {"cell": {"a": 3.174, "c": 16.679}, "sites": [["Hf", "1a", 0, 0, 0], ["Hf", "2g", 0, 0, 0.2165], ["Hf", "2g", 0, 0, 0.3987], ["Mn", "2h", 0.5, 0.5, 0.1095], ["Mn", "2h", 0.5, 0.5, 0.3092], ["Cu", "1d", 0.5, 0.5, 0.5]], "relaxed_in": "r²SCAN", "starting_structure": "a calculated one from the Alexandria database"}, "ground_state": {"method": "r²SCAN", "program": "dft", "energy_above_hull_meV_per_atom": 121, "magnetic_order": "antiferromagnetic", "kind_of_order_is_decided_in_this_method": false}, "notes_on_the_results": {"notes": ["In the calculated order, spins are parallel out to 12.70 Å, and opposed in all of the Mn1–Mn1 pairs at 13.02 Å and in none at 13.09 Å. That leaves out the Mn atoms with smaller moments. An element's sites are numbered as they come in the structure. The real crystal's pattern can be another.", "Spin–orbit coupling is added to the collinear state by second variation. In r²SCAN the spin moments within atomic spheres are Hf1 ±0.46, Hf2 ±0.24, Hf3 ±0.05, Mn1 ±3.46, Mn2 ±0.16 μB. The magnetic atoms are taken to be those of Mn1.", "The easy axis is c. Spins at right angles to it, along a, cost 6.26 meV per magnetic atom more, so K = 11.93 MJ/m³, to within about 0.33 from the k-points and how they are summed.", "In meV per magnetic atom, the energy along a less that along c is made of +6.14 from spin–orbit coupling in second variation with smearing, +0.22 from removing the smearing and −0.10 from the dipolar fields between the atoms (without a sample's shape). Half the change in each element's spin–orbit energy is Hf +5.94, Mn −0.36, Cu +0.01. That splits what two elements cause together equally between them, and would add up to the first part if second order were exact.", "Orbital moments are means over a site's atoms, projected on orthogonalised (Löwdin) atomic orbitals, in second variation, and positive where parallel to the atom's spin.", "The dipolar part is summed over the spin density of the run without spin–orbit coupling. It leaves out each atom's field on itself, taking an atom to be all the points that lie nearest to it.", "In its projected form, r²SCAN sees the spin density only along the direction that is being tested, so a tilt of the spins away from that direction has no exchange field.", "The finest k-mesh has 1,296 points. The directions' energies are summed on it by tetrahedra, which have no smearing but converge more slowly with the k-mesh. The density, the spin and orbital moments and the elements' shares have a Gaussian smearing of 0.1 eV. The PAW data and the cutoff, of 528 eV, are the defaults of the DFT code.", "The remaining notes are on the crystal's structure and ground state.", "The magnetic order is undecided, since the lowest states are too close to rank with confidence."]}, "run_times": {"this_property": ["r²SCAN single point (20 atoms, 162 k-points, spin-polarised): 79 s on 8 vCPUs (Intel Xeon).", "NumPy and SciPy, dipolar sum over the spin density: 8 s on 8 vCPUs (Intel Xeon).", "r²SCAN single point with force-theorem magnetic anisotropy, continued from the converged state, 2 runs (20 atoms, 162 k-points, spin-polarised): 2.4 min and 7.5 min (1,296-point k-mesh for the non-self-consistent bands) on 8 vCPUs (Intel Xeon).", "Together these used 91 vCPU-minutes."]}}